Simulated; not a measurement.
{"formula": "K2ZrS4", "space_group": "Pbca", "property": "spin–orbit splittings at the band edges", "method": {"name": "r²SCAN with spin–orbit coupling", "program": "dft", "known_error": "In our tests on 11 semiconductors with no atom heavier than tellurium, r²SCAN's split-off energies were typically 5% under the measured ones (in Carrier and Wei, arXiv:cond-mat/0403409), while its gaps are usually too narrow, and its spin splittings have had only one test against measurement (Sakano et al., arXiv:1205.3005)."}, "notes": ["The bands, and so the gap, were made self-consistent with spin–orbit coupling, with no atom moved.", "The crystal has an inversion, which with time reversal keeps every level twofold, so no band's spins are split.", "The remaining notes are on the crystal's structure and ground state.", "The gap in r²SCAN+rVV10 is typically 20 to 30% too narrow, by our tests."], "values": {"r²SCAN_gap_without_the_coupling_eV": 2.24, "r²SCAN_gap_with_the_coupling_eV": 2.23, "valence_top_at": "Γ", "conduction_bottom_at": "Γ", "valence_spin_splitting_meV": 0, "valence_spin_splitting_coefficient_α_eV_Å": 0, "conduction_spin_splitting_meV": 0, "conduction_spin_splitting_coefficient_α_eV_Å": 0}, "structure": {"cell": {"a": 6.714, "b": 22.789, "c": 9.432}, "sites": [["K", "8c", 0.0619, 0.1972, 0.0659], ["K", "8c", 0.2053, 0.5317, 0.3563], ["Zr", "8c", 0.0551, 0.1323, 0.6698], ["S", "8c", 0.0698, 0.161, 0.4052], ["S", "8c", 0.116, 0.5884, 0.0519], ["S", "8c", 0.1302, 0.5662, 0.6639], ["S", "8c", 0.2087, 0.7071, 0.769]], "relaxed_in": "r²SCAN+rVV10", "starting_structure": "a calculated one from the Materials Project"}, "ground_state": {"method": "r²SCAN+rVV10", "program": "dft", "energy_above_hull_meV_per_atom": 0, "magnetic_order": "none"}, "notes_on_the_results": {"notes": ["Without the coupling, neither edge is a threefold level that lies clear of the other bands, so no split-off energy is given."]}, "run_times": {"this_property": ["r²SCAN single point, 2 runs (56 atoms): 12 s (8 k-points) and 23 s (30 k-points) on 16 vCPUs (AMD EPYC).", "r²SCAN single point with band energies, 3 runs (56 atoms, 8 k-points): from 16 s (bands at 6 k-points) to 42 s (bands at 39 k-points) on 16 vCPUs (AMD EPYC), summing to 84 s.", "r²SCAN+SOC single point with band energies (56 atoms, 8 k-points, with a search for the band edges over many further k-points): 76 s on 16 vCPUs (AMD EPYC).", "Together these used 52 vCPU-minutes."]}}